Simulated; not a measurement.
{"material": "amorphous Al₂SiO₅", "defect": "P in place of Si", "method": "These results are calculated by density functional theory, in the hybrid HSE06 unless a key names another functional. The film is modelled by 6 periodic cells, with no surface, which were chosen from 8 for a low energy, a wide gap and few dangling bonds. First the learned potential PET-MAD-S 1.6 quenched them from the melt at about 70 K/ps, with springs to keep hot anions from pairing. r²SCAN then aged each by keeping whichever of over 100 local disturbances lowered it, and r²SCAN+rVV10 relaxed it to zero stress. Plain r²SCAN then relaxed its atoms once more. Each site is a random Si atom of a cell. The film only relaxes about the defect, and isn't melted or annealed with it, so an impurity that was there during growth may be bonded otherwise. Our plane-wave PAW DFT code relaxed each charge at fixed volume and spin, first in r²SCAN (500 eV) from distorted starts and from the neighbouring charges' structures, and then in HSE06 (450 eV) from the best of those, at the k-point (¼, ¼, ¼), with Γ too for the band edges. Spin–orbit coupling and zero-point motion are left out. Charged cells have Kumagai and Oba's correction, and vertical levels that of Gake et al., both in our own code, with the film's dielectric constants from perturbation theory in r²SCAN, at Γ in one to three of its cells.", "known_error": "In our tests, mostly on vacancies, H and main-group guests in oxides and nitrides, a site's thermodynamic level in HSE06 moved by 0.05 eV in VASP at the same structures (root mean square), by 0.2 in a cell four times as large, and by 0.2 with 60% more starts, which moved a mean of six sites by 0.1. Most hardly moved, and a few by 1 eV or more. Those starts moved HSE06's vertical levels by 0.4 eV, and formation energies in both HSE06 and r²SCAN by 0.2, apart from two sites in Si₃N₄. Where we compared them, HSE06's gaps of such cells lay from about 1.5 eV under measured ones (SiO₂ and AlN) to about 1 over (Nb₂O₅), so whether a level near an edge is in a real film's gap isn't settled.", "check_against_measurements": "In HSE06, eleven vertical levels in amorphous oxides were 0.9 eV from measured absorption, photoemission and detrapping energies (root mean square), which misses our bar of 0.6, though an absorption also has the attraction that these leave out. The error in a change was 1.2 eV, against 2.1 for predicting none. HSE06's thermodynamic levels in two silicate glasses failed against redox potentials in melts: under 80% of pairs were in order, and changes were worse than predicting none. A melt compensates each charge and these cells don't, and the errors follow the defect's charge, by about 1 eV for each unit.", "warnings": ["Some of these results are doubtful; see the notes after them."], "definitions": "A level is the Fermi level at which two relaxed charges are equal in energy, whatever barrier lies between them. A vertical level keeps the atoms of its first charge, and has no attraction between electron and hole. Each method's edges are its own highest filled and lowest empty levels of the same cell with nothing added. They can be tail states, and they and the film's own traps can lie on the miscoordinated atoms that a fast quench leaves. U is the level at which a charge gains an electron less that at which it loses one. It is given only at sites where every carrier is on or beside the defect, and the spin on the P changes in both steps with no bond between anions made or broken, so its mean needn't be the difference of the mean levels. A carrier counts as spread if under about half of it lies in a sphere of 15 atoms' volume. So small a cell can't hold a shallow, hydrogen-like state. A state with no unpaired electron is spin-restricted. Each method has its own state of each charge, which is the lowest that it found, except that one with a spread carrier has to be 0.7 eV lower to count, and one with a carrier trapped elsewhere 0.5 eV. Charges that weren't tried can be lower, as the film itself can trap further carriers. A bond is any contact within 0.45 Å of the covalent radii's sum that no third atom bridges at over 80°. Formation energies have the Fermi level at the method's own valence edge, and exchange atoms with black P and Si. They leave out what the glass itself gained, where undoing the defect shows a gain. If the P held all the change, its formal valence would be the charge plus 4. An atom's spin or share is that in its Voronoi cell.", "charges_tried": ["+1", "0", "−1"], "site": "3 of 6", "place_angstrom": [7.24, 1.39, 2.17], "bonds_of_the_Si_that_was_there_in_r2scan": "O at 1.56, O at 1.57, O at 1.65, O at 1.69 Å", "the_host_cells_atoms_by_number_of_bonds_in_r2scan": {"Al": {"4": 16, "5": 12}, "O": {"2": 29, "3": 41}, "Si": {"4": 13, "5": 1}}, "structure_before_relaxing_made_from_the_r2scan_host": {"lattice_angstrom": [[10.836, -0.052, -0.068], [-0.042, 11.033, 0.379], [-0.039, 0.373, 11.604]], "positions_angstrom": {"Al1": [4.49, 10.91, 2.69], "Al2": [7.6, 1.71, 7.31], "Al3": [3.92, 1.87, 10.89], "Al4": [9.33, 0.58, 4.63], "Al5": [1.07, 10.72, 7.01], "Al6": [8.08, 1.33, 10.91], "Al7": [3.64, 9.95, 5.71], "Al8": [3.08, 2.95, 3.03], "Al9": [7.51, 7.66, 7.08], "Al10": [2.18, 7.51, 7.16], "Al11": [1.83, 11.22, 3.83], "Al12": [6.96, 8.62, 1.97], "Al13": [2.19, 4.21, 10.55], "Al14": [5.76, 9.87, 7.3], "Al15": [10.49, 7.97, 8.12], "Al16": [3.35, 7.99, 3.95], "Al17": [9.15, 9.67, 6.65], "Al18": [6.52, 4.99, 7.15], "Al19": [3.69, 4.76, 7.68], "Al20": [0.63, 6.58, 3.05], "Al21": [6.01, 3.89, 3.07], "Al22": [1.27, 1.67, 9.15], "Al23": [0.73, 4.82, 7.98], "Al24": [4.48, 9.98, 11.96], "Al25": [3.67, 1.08, 7.48], "Al26": [9.79, 9.84, 0.86], "Al27": [8.98, 8.54, 3.68], "Al28": [6.01, 0.95, 4.86], "O29": [10.24, 7.44, 3.68], "O30": [5.06, 4.54, 6.18], "O31": [5.78, 8.12, 7.89], "O32": [2.93, 9.26, 12.14], "O33": [4.68, 3.32, 11.36], "O34": [6.28, 11.39, 8.22], "O35": [3.66, 9.77, 3.82], "O36": [6.63, 1.58, 10.04], "O37": [5.32, 7.27, 10.34], "O38": [10.09, 2.98, 1.81], "O39": [1.07, 9.0, 7.48], "O40": [0.77, 4.08, 6.37], "O41": [5.44, 10.29, 5.57], "O42": [0.46, 4.22, 11.29], "O43": [1.55, 10.29, 2.42], "O44": [3.02, 5.22, 11.67], "O45": [6.98, 7.52, 0.69], "O46": [7.69, 6.14, 8.09], "O47": [8.68, 1.22, 3.03], "O48": [7.25, 7.9, 3.64], "O49": [4.18, 0.28, 0.52], "O50": [7.74, 1.16, 5.55], "O51": [2.31, 2.41, 10.42], "O52": [10.23, 0.45, 0.96], "O53": [0.27, 0.42, 9.72], "O54": [9.72, 9.72, 8.47], "O55": [9.01, 9.88, 4.8], "O56": [10.26, 11.16, 6.45], "O57": [3.3, 7.43, 8.5], "O58": [2.97, 8.24, 5.68], "O59": [4.37, 3.88, 2.26], "O60": [5.69, 5.25, 0.71], "O61": [5.45, 10.11, 10.52], "O62": [1.9, 0.93, 7.68], "O63": [3.3, 1.22, 3.03], "O64": [0.28, 3.15, 8.94], "O65": [5.45, 9.47, 1.87], "O66": [0.24, 5.54, 1.71], "O67": [1.48, 5.52, 4.14], "O68": [8.82, 10.72, 10.93], "O69": [1.76, 3.27, 1.99], "O70": [2.75, 5.69, 6.45], "O71": [9.67, 4.9, 9.25], "O72": [4.7, 1.49, 6.03], "O73": [7.65, 5.92, 10.69], "O74": [6.75, 6.55, 5.87], "O75": [0.23, 9.13, 12.43], "O76": [4.26, 1.16, 9.24], "O77": [7.45, 0.59, 0.84], "O78": [3.0, 3.52, 4.79], "O79": [11.04, 1.0, 3.51], "O80": [6.07, 0.63, 3.05], "O81": [3.57, 3.02, 7.27], "O82": [3.94, 10.32, 7.51], "O83": [6.73, 5.32, 3.59], "O84": [9.31, 7.89, 6.76], "O85": [5.51, 2.81, 4.39], "O86": [8.62, 9.25, 2.06], "O87": [2.08, 10.88, 5.56], "O88": [7.45, 9.45, 6.97], "O89": [6.99, 2.94, 2.04], "O90": [8.87, 1.14, 8.38], "O91": [9.55, 7.43, 9.52], "O92": [2.03, 7.73, 2.71], "O93": [0.68, 6.58, 7.8], "O94": [9.08, 2.73, 10.78], "O95": [2.31, 4.74, 8.9], "O96": [7.19, 3.38, 7.35], "O97": [5.13, 5.57, 8.38], "O98": [4.78, 7.05, 3.93], "Si99": [5.76, 0.45, 9.37], "Si100": [4.46, 3.11, 5.73], "Si101": [4.83, 7.16, 8.81], "Si102": [6.31, 6.68, 4.28], "Si103": [10.15, 1.42, 2.19], "Si104": [8.62, 6.16, 9.44], "Si105": [10.14, 3.61, 10.1], "Si106": [9.62, 10.96, 9.47], "Si107": [6.41, 6.71, 11.4], "Si108": [1.71, 8.96, 1.54], "Si109": [1.9, 4.72, 5.42], "Si110": [0.46, 4.01, 1.42], "Si111": [4.44, 4.26, 0.63], "P112": [7.24, 1.39, 2.17]}}, "gap_in_hse06_ev": 5.9, "gap_in_r2scan_ev": 4.75, "levels": [{"charges": "+1/0", "above_valence_edge_in_hse06_ev": 4.75, "below_conduction_edge_in_hse06_ev": 1.15, "above_valence_edge_in_r2scan_ev": 3.75}, {"charges": "0/−1", "above_valence_edge_in_hse06_ev": 2.68, "below_conduction_edge_in_hse06_ev": 3.22, "above_valence_edge_in_r2scan_ev": 1.92}, {"charges": "+1/−1", "above_valence_edge_in_hse06_ev": 3.72, "below_conduction_edge_in_hse06_ev": 2.19, "above_valence_edge_in_r2scan_ev": 2.83}], "vertical_levels": [{"from_charge": "0", "to_charge": "+1", "above_valence_edge_in_hse06_ev": 0.09, "below_conduction_edge_in_hse06_ev": 5.81}, {"from_charge": "0", "to_charge": "−1", "above_valence_edge_in_hse06_ev": 4.98, "below_conduction_edge_in_hse06_ev": 0.93}, {"from_charge": "−1", "to_charge": "0", "above_valence_edge_in_hse06_ev": 0.3, "below_conduction_edge_in_hse06_ev": 5.6}], "u_by_charge_in_hse06_ev": {"0": -2.07}, "states_in_hse06": [{"charge": "+1", "unpaired_electrons": 0, "lowest_of_the_charges_tried_at_fermi_levels": "below 3.72 eV", "formation_energy_in_r2scan_ev": 0.26, "correction_included_in_hse06_ev": 0.28, "bonds_of_the_added_P": "O at 1.48, O at 1.50, O at 1.55, O at 1.60 Å", "unpaired_electrons_tried_in_either_method": [0], "starts": {"HSE06": 1, "r²SCAN": 8}, "largest_force_ev_per_angstrom": 0.015, "relaxed_positions_of_atoms_that_moved_over_0.15_angstrom": {"O77": [7.46, 0.75, 0.87]}}, {"charge": "0", "unpaired_electrons": 1, "carriers": "on or beside the defect", "formation_energy_in_r2scan_ev": 4.01, "bonds_of_the_added_P": "O at 1.50, O at 1.51, O at 1.60 Å", "atoms_with_most_spin": [{"atom": "P112", "spin": 0.53}, {"atom": "O47", "spin": 0.14, "from_the_added_atom_angstrom": 2.6, "bonds": "Si at 1.61, Al at 1.67 Å"}, {"atom": "O77", "spin": 0.1, "from_the_added_atom_angstrom": 1.5, "bonds": "P at 1.50, Al at 1.77 Å"}], "unpaired_electrons_tried_in_either_method": [1], "starts": {"HSE06": 1, "r²SCAN": 15}, "largest_force_ev_per_angstrom": 0.038, "relaxed_positions_of_atoms_that_moved_over_0.15_angstrom": {"Al4": [9.13, 0.61, 4.89], "Al8": [2.85, 2.83, 2.9], "Al11": [2.2, 11.21, 3.76], "Al26": [9.86, 10.0, 1.06], "O38": [10.28, 3.14, 1.74], "O42": [0.47, 4.41, 11.13], "O43": [1.72, 10.35, 2.36], "O44": [3.2, 5.34, 11.45], "O47": [9.56, 1.69, 3.68], "O50": [7.61, 1.17, 5.68], "O52": [10.27, 0.52, 1.39], "O55": [8.9, 9.92, 4.9], "O63": [3.65, 1.23, 2.94], "O66": [0.27, 5.73, 1.6], "O68": [8.92, 10.83, 11.09], "O69": [1.96, 3.57, 1.6], "O71": [9.55, 4.85, 9.15], "O72": [4.56, 1.45, 5.93], "O77": [7.47, 0.75, 0.9], "O79": [12.08, 1.64, 3.13], "O80": [6.22, 0.61, 3.03], "Si103": [10.58, 1.69, 2.43], "Si110": [0.54, 4.22, 1.26]}}, {"charge": "−1", "unpaired_electrons": 0, "carriers": "on or beside the defect", "lowest_of_the_charges_tried_at_fermi_levels": "above 3.72 eV", "formation_energy_in_r2scan_ev": 5.93, "correction_included_in_hse06_ev": 0.26, "bonds_of_the_added_P": "O at 1.53, O at 1.55, O at 1.58, Al at 2.39 Å", "other_minima": [{"uncorrected_energy_over_this_in_hse06_ev": 0.13, "unpaired_electrons": 0}], "unpaired_electrons_tried_in_either_method": [0, 2], "starts": {"HSE06": 2, "r²SCAN": 30}, "largest_force_ev_per_angstrom": 0.041, "relaxed_positions_of_atoms_that_moved_over_0.15_angstrom": {"Al1": [4.61, 10.96, 2.47], "Al2": [7.58, 1.74, 7.56], "Al4": [8.92, 0.57, 4.72], "Al6": [8.14, 1.37, 11.06], "Al8": [2.83, 2.83, 2.89], "Al11": [2.23, 11.22, 3.73], "Al24": [4.43, 9.82, 11.91], "Al26": [9.87, 9.97, 1.12], "Al28": [6.11, 1.0, 4.98], "O32": [2.93, 9.02, 12.15], "O33": [4.6, 3.17, 11.53], "O36": [6.59, 1.4, 10.31], "O38": [10.3, 3.11, 1.72], "O42": [0.46, 4.39, 11.11], "O43": [1.78, 10.3, 2.37], "O44": [3.23, 5.32, 11.4], "O47": [9.66, 1.69, 3.73], "O49": [4.05, 0.1, 0.36], "O50": [7.68, 1.18, 5.88], "O52": [10.37, 0.47, 1.42], "O55": [8.89, 9.83, 4.89], "O60": [5.75, 5.1, 0.69], "O61": [5.36, 9.99, 10.45], "O63": [3.67, 1.24, 2.91], "O66": [0.29, 5.7, 1.58], "O67": [1.39, 5.38, 4.04], "O68": [8.96, 10.8, 11.14], "O69": [1.98, 3.55, 1.53], "O77": [7.74, 0.67, 1.11], "O79": [12.13, 1.65, 3.09], "O80": [7.19, 0.68, 3.55], "O89": [6.82, 2.7, 2.07], "O90": [8.84, 1.12, 8.6], "O96": [7.14, 3.4, 7.57], "Si103": [10.59, 1.67, 2.45], "Si106": [9.67, 10.96, 9.61], "Si110": [0.54, 4.19, 1.24], "P112": [6.7, 1.16, 2.12]}}], "notes_on_the_results": {"warnings": ["HSE06 often shares a hole between two O in silica, as at five of our six sites of Al there, where spin resonance finds it on one."]}}